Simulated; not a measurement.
{"formula": "InN", "space_group": "P6_3mc", "property": "point defect", "of": {"defect": "Si on N's site"}, "method": {"name": "HSE06 supercell at one k-point, with the atoms relaxed from where r²SCAN left them after a search in PBEsol, and corrected for its size", "program": "VASP 6.6.1, with our DFT code for the band gap and the permittivities, and pydefect 0.10.1 for the correction", "known_error": "Only two deep acceptors' levels were checked, which were 0.06 and 0.13 eV deeper than measured; those tests had no relaxation in the hybrid and no host whose gap r²SCAN closes."}, "notes": ["Charges from +3 to −1 were calculated, in a supercell of 72 atoms whose images lie 10.6 Å apart. There, at one mean-value k-point, away from Γ, VASP relaxed 27 defect structures with PBEsol, and then, with r²SCAN, the best at each charge that the defect held. A relaxation stops, often at its first step in the second functional, once it is predicted to gain under 4 meV more in the first or 8 meV in the second, and that gain is counted. One that runs out of steps may have up to 50 meV left. The size correction (after Kumagai and Oba) uses a static permittivity of 13.3 to 15.8 by axis, from our DFT code's perturbation theory with r²SCAN. That functional gives this crystal a direct gap of only 0.07 eV, so the permittivity is a rough one, from a coarse k-mesh that avoids the points of high symmetry.", "A shallow level's depth isn't the hybrid's own, since the model takes its mass and permittivity from the study in r²SCAN."], "caution": "Some of these results are doubtful; see the notes after them.", "structure": {"cell": {"a": 3.548, "c": 5.722}, "sites": [["In", "2b", "1/3", "2/3", 0], ["N", "2b", "1/3", "2/3", 0.3794]], "relaxed_in": "r²SCAN", "starting_structure": "a measured one from the Crystallography Open Database"}, "values": {"host_band_gap_eV": 0.67, "stable_charges": [3, 2, 1, 0], "further_charges_may_be_stable": true, "transition_levels": [{"charges": "+3/+2", "above_valence_band_eV": 0.63, "below_conduction_band_eV": 0.04, "kind": "shallow donor"}, {"charges": "+2/+1", "above_valence_band_eV": 0.66, "below_conduction_band_eV": 0.02, "kind": "shallow donor"}, {"charges": "+1/0", "above_valence_band_eV": 0.67, "below_conduction_band_eV": 0.0, "kind": "shallow donor"}]}, "ground_state": {"method": "r²SCAN", "program": "our DFT code", "energy_above_hull_meV_per_atom": 0, "magnetic_order": "none"}, "notes_on_the_results": {"notes": ["VASP then relaxed the perfect cell and six of the defect's structures in HSE06, on the same lattice. The perfect cell's atoms moved by up to 0.01 Å, which gained 0.00 eV, and the defect's structures were given the same moves beforehand. The valence-band top is the perfect cell's highest level, moved by r²SCAN's step from its k-point to the true top, and the gap of 0.7 eV is HSE06's by our DFT code.", "With r²SCAN, VASP also ran the states that are stable or nearly so in a larger supercell, of 140 atoms whose images lie 13.6 Å apart, but at a charge of +2, a carrier that was held in the first cell didn't stay localised there. So they all keep the first cell's energies, of which that state's is less sure than usual.", "As the Fermi level rises through the gap, the defect's charge goes from +3 to +2, then +1, then 0. (+3/+2) is shallow: no deeper state of its electron was found, and a hydrogen-like model with a calculated band mass of 0.062 free-electron masses binds it by roughly 0.038 eV. (+2/+1) is shallow: no deeper state of its electron was found, and a hydrogen-like model with a calculated band mass of 0.062 free-electron masses binds it by roughly 0.017 eV. (+1/0) is shallow: no deeper state of its electron was found, and a hydrogen-like model with a calculated band mass of 0.062 free-electron masses binds it by under 0.01 eV. No negative state was found to be stable in the gap (though the crossing (+3/−1) lies only 0.45 eV inside the conduction band).", "Counting from the valence-band top, the study from r²SCAN's energies, in the same gap, has (+3/+2) shallow, about 0.038 eV from the conduction-band bottom by a hydrogen-like model; (+2/+1) shallow, about 0.017 eV from the conduction-band bottom by a hydrogen-like model; (+1/0) shallow, under 0.01 eV from the conduction-band bottom by a hydrogen-like model.", "At a charge of +3, it has 2 N at 1.71 to 1.75 Å, where N had 4 In at 2.16 Å, and lies 2.0 Å off the site, and one In atom has moved 1.0 Å off its site.", "The defect's own relaxation in HSE06 gained 0.05 eV at +3, 0.05 eV at +2, 0.02 eV at +1, 0.01 eV at 0 and 0.01 eV at −1.", "These further numbers aren't settled. Another state at a charge of +2 isn't counted, since some of the charge is in a band. If it is counted, then by HSE06's own states, at +3, +2, +1, 0 and −1, (+3/+2) lies 0.02 eV inside the conduction band. The energy of so spread an electron depends on the cell. At its one k-point, the perfect crystal's lowest empty level lies 1.37 eV above the conduction-band bottom, and the electron gains up to 0.12 eV by exchange with itself.", "No charge more positive than +3 was calculated, though it may reach one, so a level may be missing. At a charge of +3 it has moved so far that it is really an interstitial beside a vacancy. With so narrow a gap in r²SCAN the bands are far from parabolic, so the band mass is rough, and so is a shallow level's depth. Only the nearest neighbours are listed, so longer bonds may be left out.", "The remaining notes are on the crystal's structure and ground state.", "In r²SCAN, a gap as narrow as this crystal's is often half the real one, or less."]}, "run_times": {"this_property": ["Our DFT code, r²SCAN single point, 2 runs (4 atoms): 3 s (196 k-points) and 9 s (4,332 k-points) on 4 vCPUs (AMD EPYC).", "Our DFT code, HSE06 single point with band energies, 2 runs (4 atoms, 320 k-points): 15 s (bands at 1 k-point) and 22 s (bands at 3 k-points) on 16 vCPUs (AMD EPYC).", "Our DFT code, r²SCAN single point with band energies (4 atoms, 320 k-points, bands at 4 k-points): 4 s on 4 vCPUs (AMD EPYC).", "Our DFT code, r²SCAN DFPT permittivity and Born charges with their ground state (4 atoms, 144 k-points): 38 s on 4 vCPUs (AMD EPYC).", "Our DFT code, r²SCAN DFPT Γ-point phonons with their ground state (4 atoms, 144 k-points): 2.7 min on 4 vCPUs (AMD EPYC).", "pydefect, finite-size charge corrections, 38 runs: 2 to 5 s each on 4 vCPUs, summing to 87 s.", "Its runs, timed or not, include those on the perfect crystal, and the semilocal search for the defect's structures."]}}